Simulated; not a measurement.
{"formula": "SnGeO4", "space_group": "Cmmm", "property": "phonon spectrum", "method": {"name": "harmonic phonons by finite displacements in r²SCAN", "program": "The DFT code for the forces and phonopy 4.13 for the dynamical matrices, with our own scripts for the force constants, their interpolation and the sums", "known_error": "In our tests of r²SCAN on insulators without moments, the highest optical frequency at Γ, without any longitudinal shift, was typically 1.3% from the measured one (91 crystals) and the entropy at 298 K 1.2% (62), with nine in ten within about 6 and 4%, but one soft polar mode was 30% too low. Those tests had phonopy's usual interpolation, and not this one, which hasn't been tested against measurement. It's least sure for the softest sound waves, which it can make too stiff or too soft, and so for the displacements, above all in layers, chains or molecules."}, "notes": ["The force constants are from frozen waves at 8 distinct wavevectors, on a superlattice that is at least 11 Å across.", "The LO–TO splitting is from Born charges and ε∞ found by perturbation theory with r²SCAN.", "The optical frequencies at Γ are without the shift of the longitudinal modes.", "The sums over the modes are given whether or not the crystal survives to each temperature, and leave out anharmonicity and thermal expansion.", "An instability between the calculated wavevectors could be missed, as could a weak one to a uniform strain.", "The Debye temperature is that of a Debye spectrum with the same mean frequency, and can lie far from the usual one, which rests on the sound waves.", "Wavevectors q are in the reciprocal axes of the conventional cell.", "The values leave out spin–orbit coupling.", "The remaining notes are on the crystal's structure and ground state.", "The gap of an oxide of Zn, Cd, In or tetravalent Sn in r²SCAN is often half the real one."], "values": {"has_imaginary_modes": false, "highest_frequency_cm-1": 822, "optical_frequencies_at_gamma_cm-1": [133, 172, 246, 282, 326, 363, 402, 418, 423, 541, 581, 608, 655, 658, 808], "highest_longitudinal_frequency_at_gamma_cm-1": 821, "frequencies_at_zone_boundary_cm-1": {"q = (1, 0, 1/2)": [103, 160, 186, 217, 259, 287, 307, 323, 334, 364, 468, 541, 542, 584, 618, 649, 760, 765], "q = (1, 0, 0)": [103, 105, 121, 160, 245, 250, 275, 334, 390, 411, 431, 451, 545, 586, 591, 661, 779, 800], "q = (1/2, 1/2, 0)": [127, 136, 167, 190, 211, 238, 239, 316, 398, 402, 410, 426, 565, 585, 602, 650, 801, 808], "q = (1/2, 1/2, 1/2)": [128, 153, 170, 210, 253, 268, 318, 319, 373, 374, 460, 506, 525, 628, 672, 678, 741, 755], "q = (0, 0, 1/2)": [129, 166, 175, 270, 278, 295, 326, 330, 338, 343, 509, 545, 577, 622, 638, 676, 740, 742]}, "dispersion_cm-1": {"(ζ, 0, 0)": {"ζ = 0": [0, 0, 0, 133, 172, 246, 308, 326, 402, 418, 423, 453, 541, 581, 608, 655, 808, 821], "ζ = 1/4*": [39, 63, 108, 153, 165, 249, 287, 327, 404, 416, 417, 448, 549, 583, 603, 652, 805, 822], "ζ = 1/2*": [75, 116, 149, 193, 198, 231, 255, 328, 404, 408, 420, 437, 562, 588, 589, 651, 800, 815], "ζ = 3/4*": [98, 129, 149, 150, 226, 258, 259, 331, 393, 411, 431, 438, 557, 584, 591, 656, 789, 804], "ζ = 1": [103, 105, 121, 160, 245, 250, 275, 334, 390, 411, 431, 451, 545, 586, 591, 661, 779, 800]}, "(0, ζ, 0)": {"ζ = 0": [0, 0, 0, 133, 172, 282, 323, 359, 363, 402, 418, 423, 541, 608, 655, 658, 743, 808], "ζ = 1/4*": [38, 45, 105, 151, 169, 284, 301, 359, 361, 398, 423, 428, 542, 605, 639, 659, 752, 810], "ζ = 1/2*": [72, 84, 163, 187, 189, 243, 286, 349, 366, 401, 425, 442, 543, 597, 612, 660, 767, 809], "ζ = 3/4*": [95, 111, 153, 160, 226, 242, 282, 338, 380, 408, 429, 449, 545, 590, 596, 661, 777, 803], "ζ = 1": [103, 105, 121, 160, 245, 250, 275, 334, 390, 411, 431, 451, 545, 586, 591, 661, 779, 800]}, "(0, 0, ζ)": {"ζ = 0": [0, 0, 0, 133, 176, 246, 282, 326, 363, 402, 423, 541, 576, 581, 655, 658, 718, 808], "ζ = 1/8*": [49, 67, 116, 154, 209, 249, 274, 307, 357, 417, 425, 559, 575, 577, 653, 659, 715, 805], "ζ = 1/4*": [93, 117, 202, 218, 259, 263, 266, 273, 344, 397, 466, 562, 577, 596, 640, 671, 708, 792], "ζ = 3/8*": [130, 132, 217, 258, 266, 272, 294, 326, 333, 366, 498, 550, 577, 624, 629, 679, 713, 770], "ζ = 1/2": [129, 166, 175, 270, 278, 295, 326, 330, 338, 343, 509, 545, 577, 622, 638, 676, 740, 742]}}, "density_of_states": {"bin_width_cm-1": 50, "percent_of_modes": [0, 1, 8, 8, 9, 10, 10, 6, 4, 6, 5, 7, 7, 7, 2, 7, 2]}, "mean_frequency_cm-1": 412, "mean_frequency_by_element_cm-1": {"Sn": 223, "Ge": 268, "O": 495}, "debye_temperature_of_the_mean_frequency_K": 790, "widest_gap_cm-1": 0, "zero_point_energy_meV_per_atom": 76.6, "vibrational_free_energy_meV_per_atom": {"50 K": 76, "100 K": 76, "200 K": 69, "298 K": 56, "600 K": -18, "1000 K": -170}, "vibrational_entropy_J_per_K_mol_atoms": {"50 K": 0.6, "100 K": 3.0, "200 K": 9.6, "298 K": 15.9, "600 K": 30.3, "1000 K": 42.3}, "isochoric_heat_capacity_J_per_K_mol_atoms": {"50 K": 1.6, "100 K": 6.0, "200 K": 13.4, "298 K": 17.8, "600 K": 22.6, "1000 K": 24.1}, "isochoric_specific_heat_at_298_K_J_per_g_K": 0.418, "mean_on_site_force_constant_N_per_m": {"Sn": 470, "Ge": 370, "O": 265}, "rms_displacement_along_one_axis_at_298_K_Å": {"Sn": 0.052, "Ge": 0.054, "O": 0.069}, "rms_displacement_along_one_axis_at_0_K_Å": {"Sn": 0.029, "Ge": 0.033, "O": 0.051}, "rms_displacement_by_axis_at_298_K_Å": {"Sn": {"a": 0.056, "b": 0.054, "c": 0.044}, "Ge": {"a": 0.05, "b": 0.059, "c": 0.051}, "O": {"a": 0.069, "b": 0.076, "c": 0.06}}}, "structure": {"cell": {"a": 6.428, "b": 6.544, "c": 3.043}, "sites": [["Sn", "2a", 0, 0, 0], ["Ge", "2c", 0.5, 0, 0.5], ["O", "4h", 0.2084, 0, 0.5], ["O", "4i", 0, 0.3166, 0]], "relaxed_in": "r²SCAN", "starting_structure": "a calculated one from the Open Quantum Materials Database"}, "ground_state": {"method": "r²SCAN", "program": "dft", "energy_above_hull_meV_per_atom": 51, "magnetic_order": "none"}, "notes_on_the_results": {"notes": ["For the interpolation, each force constant, apart from the dipoles' part, which is summed by Ewald's method, is shared among its pair's periodic images, with weights that fall as the seventh power of their distance, and the shares are then adjusted to meet Born and Huang's conditions of rotational invariance and zero stress. That leaves the modes at the superlattice's own wavevectors as they were calculated.", "The zone's boundary is listed only where a wave doubles the cell. The softest mode there has 83% of its kinetic energy on Sn and 17% on O, and moves the atoms mostly along a. Sn moves furthest.", "The spectrum has no gap wider than 6 cm⁻¹.", "The dispersion's lines are in the reciprocal axes of the conventional cell, and run from Γ up to the wave that doubles the primitive cell. A point with * is interpolated, which is least sure for the lowest branches, and can make a real mode imaginary, or an imaginary one real. At ζ = 0 the longitudinal modes have their shift for that direction.", "The remaining notes are on the crystal's structure and ground state.", "The crystal's relaxation began in space group P2/m with 6 atoms in the primitive cell, and ended within 0.03 Å of the higher symmetry of space group Cmmm."]}, "run_times": {"this_property": ["r²SCAN single point, 9 runs (6 atoms, 432 k-points): 8 to 17 s each on 4 vCPUs (AMD EPYC), summing to 2.1 min.", "r²SCAN single point, 36 runs: from 8 s (12 atoms, 216 k-points) to 24 s (24 atoms, 108 k-points) on 16 vCPUs (AMD EPYC), summing to 7.7 min.", "r²SCAN DFPT permittivity and Born charges with their ground state (6 atoms, 216 k-points, further k-points of its own for the field's response): 28 s on 16 vCPUs (AMD EPYC).", "phonopy, phonon spectrum and thermal properties from given force constants (6 atoms): 2 s on 4 vCPUs (Intel Xeon).", "phonopy, phonon spectrum and thermal properties from given force constants (6 atoms): 4 s on 1 vCPU (Intel Xeon).", "phonopy, phonon density of states from given force constants (6 atoms): 1 s on 1 vCPU (Intel Xeon).", "phonopy, phonon dispersion from given force constants (6 atoms): 1 s on 1 vCPU (Intel Xeon).", "Together these used 2.3 vCPU-hours."]}}